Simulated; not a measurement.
{"formula": "CuMnS2", "space_group": "P-4m2", "property": "Bader charges", "method": {"name": "r²SCAN, with Bader's analysis of the density", "program": "our DFT code", "known_error": "In our tests on over 100 crystals, our DFT code's and VASP's mean charges of an element differed by 0.01 e in the median, and by about 0.3 e at most, in perchlorates, where our DFT code's match a calculation with all the electrons."}, "notes": ["A Bader charge is not an oxidation state: in a salt it's usually smaller, and in an alloy it also counts how the atoms share the space.", "Our own script averages the atoms' charges, and gives any maximum of the density on a bond between two like atoms of a non-metal or metalloid to those atoms.", "Electrons between the atoms, as in an electride, count as an atom's unless the density has a maximum there.", "The remaining notes are on the crystal's structure and ground state.", "Without a U, r²SCAN can turn an insulating sulfide or selenide with moments into a metal, as r²SCAN did GaV₄S₈ in our tests, though most such metals had no gap in HSE06 either.", "r²SCAN can give a metal moments that are too large, or that the real one lacks, and can choose the wrong order."], "caution": "The crystal's structure or ground state is in some doubt; see the notes after the results.", "structure": {"cell": {"a": 3.786, "c": 5.285}, "sites": [["Cu", "1a", 0, 0, 0], ["Mn", "1c", 0.5, 0.5, 0.5], ["S", "2g", 0, 0.5, 0.2383]], "relaxed_in": "r²SCAN", "starting_structure": "a calculated one from the Open Quantum Materials Database"}, "values": {"mean_charges_e": {"Cu": 0.63, "Mn": 1.25, "S": -0.94}, "mean_basin_volumes_Å3": {"Cu": 13.2, "Mn": 12.9, "S": 24.9}}, "ground_state": {"method": "r²SCAN", "program": "our DFT code", "energy_above_hull_meV_per_atom": 15, "magnetic_order": "ferromagnetic"}, "notes_on_the_results": {"notes": ["The remaining notes are on the crystal's structure and ground state.", "The Mn ions lie on a symmetry axis and, by a rough count from the net moment, may have their d level partly filled, and no run started from a Jahn–Teller distortion that alternates from ion to ion. So r²SCAN could have missed a gap that needs such a distortion, or an order of the orbitals or charges."]}, "run_times": {"this_property": ["Our DFT code, r²SCAN single point with Bader charges (4 atoms, 2,704 k-points, spin-polarised): 2.5 min on 4 vCPUs (Intel Xeon)."]}}